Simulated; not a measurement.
{"material": "amorphous La₅₆Al₂₇Hf₁₇ oxynitride with 23% N", "family": "amorphous high-κ oxides", "design": {"base": "La", "second": "Al", "second_percent": 27, "third": "Hf", "third_percent": 17, "fourth": null, "fourth_percent": 0, "nitrogen": 23}, "nominal_atomic_percent": {"Al": 11.15, "Hf": 7.02, "La": 23.13, "N": 13.5, "O": 45.2}, "method": "One cell of this glass, which learned potentials quenched from the melt and DFT then relaxed. One cell's values scatter about the glass's. Springs kept the hot anions from pairing. So fast a quench leaves more disorder than a real glass has, and the composition may really crystallise or unmix. VASP then calculated the cells in r²SCAN+rVV10 at one k-point, without spin. A cell counts as relaxed if no force is over 0.15 eV/Å. A learned potential proposes how the ions follow a strain or a field, and directions in which it slides are pinned. That can leave one cell's modulus a fifth too high. The moduli are Voigt's averages, an upper bound. Neighbours are counted within 1.32 times the cation's usual distance to its three nearest anions, and their means are over the cations. The mean bond length averages each kind of bond's median. The formation energy is from the elements' crystals and molecules, whose runs had their own cutoff and k-meshes, with no correction. The electrons' responses are plain r²SCAN's. The spectrum is of independent electrons on a finer mesh, with the empty bands raised by HSE06's shift. Tauc's line is fitted where α is 30,000 to 200,000 per cm, and no gap is given where it ends well below the cells' lowest transitions. The index is at 633 nm, from ε∞ in a finite field, with that spectrum's dispersion.", "check_against_measurements": {"summary": "Against measurements on dense films and bulk glasses of oxides and oxynitrides, this method's mean error, and its root-mean-square error in a change, were: density 1% low and 5% (45 cases); Young's modulus 18% low and 21% (29 cases); index 1% high and 3% (34 cases); dielectric constant κ 3% low and 37% (76 cases); Tauc gap 13% low and 23% (31 cases, and 1 with no value). Over amorphous materials of all sorts, they were 1% high and 2% for 50 bond lengths, and 1% high and 13% for 53 coordination numbers. No formation energy or thermal conductivity was compared.", "properties": {"density": {"bar": "met", "least_change_taken_as_resolved": "12%"}, "Young's modulus": {"bar": "missed, with an error in a change of 21% (23% among films), against a bar of 11% and 64% for predicting no change", "least_change_taken_as_resolved": "26%"}, "refractive index": {"bar": "missed, with an error in a change of 4.1% among films, against a bar of 3.5% and 19% for predicting no change", "least_change_taken_as_resolved": "7%"}, "dielectric constant κ": {"bar": "missed, with an error in a change of 37% (45% among films), against a bar of 15% and 90% for predicting no change", "least_change_taken_as_resolved": "57%"}, "Tauc gap": {"bar": "missed, with an error in a change of 23%, against a bar of 9% and 39% for predicting no change", "least_change_taken_as_resolved": "26%"}, "mean bond length": {"bar": "missed, with an error in a change of 2.7% among films, against a bar of 2% and 22% for predicting no change", "least_change_taken_as_resolved": "4%"}, "mean coordination number": {"bar": "missed, with an error in a change of 13% (15% among films), against a bar of 10% and 69% for predicting no change", "least_change_taken_as_resolved": "17%"}}}, "known_limit": "In the comparison with measurements, five of nine films with much La or Zr had a calculated κ of 1.6 to 1.8 times the measured one, though two of LaLuO₃ had a third too little. So a rise in κ that comes from adding either may not be real.", "atoms_in_the_cell": {"Al": 11, "Hf": 7, "La": 23, "N": 14, "O": 44}, "density_g_per_cm3": 6.252, "youngs_modulus_gpa": 103.548, "mean_coordination": 5.732, "mean_bond_length_angstrom": 2.307, "formation_energy_ev_per_atom": -3.069, "static_dielectric_constant": 21.225, "refractive_index": 2.153, "tauc_gap_ev": 3.855, "bulk_modulus_gpa": 101.309, "shear_modulus_gpa": 38.938, "electronic_dielectric_constant": 4.436, "hse06_gap_between_levels_at_gamma_ev": 3.294, "failures": [], "structure_from_the_learned_potential": {"cubic_cell_side_angstrom": 11.452, "positions_angstrom": {"Al": [[1.003, 1.807, 3.578], [5.805, 3.121, 1.962], [7.179, 1.018, 5.665], [0.626, 6.62, 4.159], [9.529, 10.887, 5.603], [8.968, 5.858, 5.071], [7.421, 0.318, 2.76], [7.588, 10.264, 7.996], [0.389, 10.336, 9.478], [3.15, 1.559, 1.222], [4.499, 5.27, 7.901]], "Hf": [[6.734, 3.967, 5.24], [9.911, 2.617, 5.405], [1.327, 9.696, 4.079], [10.346, 5.061, 8.017], [10.028, 7.335, 2.351], [5.582, 8.115, 10.371], [4.727, 9.572, 1.698]], "La": [[2.337, 7.503, 8.698], [10.698, 11.31, 1.725], [4.479, 10.131, 7.271], [9.461, 1.651, 8.64], [0.663, 2.167, 10.789], [6.96, 0.475, 11.113], [3.212, 10.991, 10.396], [9.17, 3.189, 2.058], [3.765, 7.567, 4.683], [1.599, 8.259, 0.87], [2.289, 4.421, 2.577], [7.109, 9.039, 4.175], [3.575, 4.761, 10.972], [11.106, 5.572, 11.197], [1.919, 4.207, 6.447], [7.209, 4.854, 10.093], [10.711, 8.111, 6.732], [6.865, 6.98, 7.179], [6.408, 6.268, 2.083], [5.278, 2.131, 8.025], [3.858, 0.765, 4.316], [1.197, 0.22, 6.859], [8.913, 8.466, 10.447]], "N": [[5.0, 6.277, 9.374], [7.109, 1.882, 1.87], [1.508, 0.196, 4.14], [8.21, 0.088, 4.468], [6.597, 8.907, 8.746], [3.785, 8.78, 11.231], [9.111, 6.178, 6.874], [10.692, 2.198, 3.577], [0.147, 0.648, 8.954], [10.296, 6.81, 4.356], [5.955, 4.603, 7.017], [11.057, 3.591, 6.719], [2.027, 9.894, 8.459], [5.345, 8.089, 2.972]], "O": [[10.471, 3.706, 9.624], [3.824, 5.707, 1.573], [5.876, 10.846, 3.063], [0.719, 6.459, 2.369], [4.127, 2.612, 2.188], [3.093, 1.979, 10.98], [7.2, 2.504, 9.567], [5.799, 2.045, 5.211], [3.179, 9.857, 5.357], [2.209, 2.79, 4.493], [0.753, 10.469, 11.259], [1.279, 7.927, 5.168], [9.465, 5.495, 1.544], [3.43, 6.268, 6.906], [1.74, 6.561, 10.606], [6.631, 0.006, 7.012], [1.393, 4.176, 0.349], [10.588, 7.809, 0.396], [5.132, 0.247, 9.39], [8.2, 7.948, 2.464], [0.514, 6.154, 7.828], [11.353, 9.16, 2.664], [7.999, 2.463, 6.35], [8.499, 10.966, 1.57], [6.223, 9.726, 0.272], [6.004, 4.216, 3.366], [11.073, 10.053, 5.436], [8.408, 11.051, 9.358], [10.742, 9.002, 9.036], [1.906, 5.513, 4.594], [5.584, 8.486, 5.932], [3.575, 0.866, 6.757], [10.138, 0.851, 6.456], [7.015, 7.0, 11.256], [1.512, 1.802, 1.84], [6.005, 4.209, 0.516], [8.748, 4.137, 4.536], [3.514, 3.876, 8.417], [8.684, 9.675, 6.671], [10.148, 1.771, 0.481], [7.222, 6.211, 4.82], [3.747, 11.39, 1.339], [2.774, 9.063, 2.739], [9.252, 6.152, 9.665]]}}, "structure_relaxed_by_dft": {"cubic_cell_side_angstrom": 11.443, "positions_angstrom": {"Al": [[0.985, 1.792, 3.58], [5.794, 3.122, 1.991], [7.177, 1.005, 5.651], [0.651, 6.617, 4.167], [9.517, 10.854, 5.599], [8.972, 5.861, 5.048], [7.418, 0.291, 2.754], [7.569, 10.237, 7.987], [0.395, 10.329, 9.461], [3.148, 1.574, 1.231], [4.513, 5.26, 7.898]], "Hf": [[6.753, 3.96, 5.245], [9.905, 2.607, 5.391], [1.339, 9.677, 4.094], [10.329, 5.029, 7.984], [10.053, 7.33, 2.352], [5.569, 8.105, 10.372], [4.728, 9.575, 1.705]], "La": [[2.351, 7.498, 8.672], [10.691, 11.286, 1.727], [4.452, 10.125, 7.246], [9.44, 1.635, 8.65], [0.641, 2.164, 10.803], [6.941, 0.494, 11.096], [3.198, 11.021, 10.382], [9.141, 3.177, 2.026], [3.773, 7.545, 4.666], [1.624, 8.253, 0.867], [2.25, 4.405, 2.562], [7.105, 9.02, 4.192], [3.553, 4.772, 10.953], [11.076, 5.613, 11.139], [1.939, 4.213, 6.438], [7.252, 4.849, 10.126], [10.718, 8.1, 6.751], [6.872, 6.97, 7.191], [6.456, 6.256, 2.101], [5.288, 2.131, 7.984], [3.854, 0.789, 4.302], [1.186, 0.252, 6.841], [8.876, 8.529, 10.499]], "N": [[4.987, 6.277, 9.372], [7.093, 1.865, 1.888], [1.504, 0.193, 4.141], [8.208, 0.065, 4.455], [6.578, 8.883, 8.751], [3.774, 8.814, 11.209], [9.109, 6.16, 6.85], [10.662, 2.165, 3.55], [0.165, 0.668, 8.958], [10.316, 6.814, 4.367], [5.965, 4.597, 7.009], [11.067, 3.549, 6.721], [2.039, 9.896, 8.447], [5.357, 8.073, 2.956]], "O": [[10.365, 3.714, 9.622], [3.785, 5.687, 1.568], [5.862, 10.833, 3.062], [0.721, 6.46, 2.374], [4.116, 2.621, 2.212], [3.08, 2.007, 10.986], [7.205, 2.491, 9.554], [5.79, 2.037, 5.218], [3.165, 9.849, 5.344], [2.169, 2.785, 4.503], [0.755, 10.473, 11.244], [1.293, 7.915, 5.195], [9.442, 5.496, 1.514], [3.45, 6.259, 6.893], [1.751, 6.561, 10.578], [6.629, 0.0, 7.006], [1.338, 4.186, 0.329], [10.583, 7.844, 0.401], [5.127, 0.271, 9.386], [8.226, 7.94, 2.499], [0.511, 6.119, 7.841], [11.361, 9.148, 2.668], [7.993, 2.457, 6.328], [8.496, 10.928, 1.563], [6.237, 9.703, 0.272], [6.007, 4.213, 3.384], [11.069, 10.036, 5.432], [8.396, 11.009, 9.362], [10.729, 9.009, 9.031], [1.962, 5.528, 4.57], [5.567, 8.472, 5.935], [3.569, 0.877, 6.731], [10.1, 0.829, 6.456], [7.006, 7.002, 11.262], [1.506, 1.812, 1.847], [6.033, 4.201, 0.553], [8.765, 4.138, 4.529], [3.518, 3.869, 8.394], [8.658, 9.629, 6.656], [10.079, 1.743, 0.432], [7.23, 6.218, 4.806], [3.751, 11.399, 1.343], [2.794, 9.071, 2.73], [9.22, 6.193, 9.623]]}}, "run_times": ["melt and quench on the learned potential PET-MAD-S 1.6 (with VASP's single points, to correct its pressure), 6 runs (97 to 104 atoms): 5,162 to 8,750 s each on 4 vCPUs (AMD EPYC, Intel Xeon).", "r²SCAN+rVV10 relaxation in VASP, 6 runs (97 to 104 atoms): 359 to 2,083 s each on 16 vCPUs (AMD EPYC, Intel Xeon).", "r²SCAN response to a field in VASP, 4 runs (97 to 102 atoms): 2,865 to 5,089 s each on 16 vCPUs (AMD EPYC).", "r²SCAN+rVV10 force constants in VASP, 4 runs (97 to 102 atoms): 1,130 to 1,593 s each on 16 vCPUs (AMD EPYC, Intel Xeon).", "r²SCAN+rVV10 elastic constants in VASP, 6 runs (97 to 104 atoms): 1,346 to 2,719 s each on 16 vCPUs (AMD EPYC, Intel Xeon).", "HSE06 levels in VASP, 4 runs (97 to 102 atoms): 459 to 556 s each on 16 vCPUs (AMD EPYC, Intel Xeon).", "r²SCAN optical spectrum in VASP, 4 runs (97 to 102 atoms): 1,041 to 1,952 s each on 16 vCPUs (AMD EPYC)."]}